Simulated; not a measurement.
{"formula": "La4InGe3", "space_group": "Pmm2", "property": "relaxed structure and formation energy", "method": {"name": "r²SCAN", "program": "dft", "known_error": "On alloys and other crystals with few anions or none in our tests, it missed measured formation enthalpies by 0.05 eV per atom and volumes by 1.5% on average. Its competing phases and elements may have used any of our builds. Put on one zero, their energies agreed within 0.13 meV per atom in nine of ten, but about one magnetic run in fifty ended in another state."}, "notes": ["A learned potential took the relaxation's first steps, and DFT finished it. No distortion of lower symmetry was looked for, except any that an order of spins or orbitals brings, so the crystal may be unstable against one.", "The hull is built from a list of measured and predicted phases of these elements, in the same method. Most of those were relaxed by a learned potential and then loosely by DFT, which in a few left the potential's cell as it was.", "The states at the Fermi level are averaged over about 0.1 eV.", "A label such as La1 counts that element's sites, in the structure's order.", "The formation energy is relative to double hcp La, tetragonal In and diamond Ge.", "Our list of phases has no other structure of this formula, so none was compared.", "r²SCAN can give a metal moments that are too large, or that the real one lacks, and can choose the wrong order."], "caution": "Some of these results are doubtful; see the notes after them.", "values": {"formation_energy_eV_per_atom": -0.86, "energy_above_hull_meV_per_atom": 52, "cohesive_energy_eV_per_atom": 4.58, "band_gap_eV": 0.0, "states_at_fermi_level_per_eV_per_atom": 0.57, "unenhanced_sommerfeld_coefficient_mJ_per_K2_per_mol_of_atoms": 1.34, "density_g_per_cm3": 6.47, "volume_Å3_per_atom": 28.51, "magnetic_order": "ferrimagnetic", "kind_of_order_is_decided_in_this_method": false, "net_moment_μB_per_formula_unit": 0.0, "dimensions_of_bonding": 3, "is_polar": true, "nearest_neighbours_Å": {"Ge–Ge": 2.71, "In–Ge": 2.77, "La–Ge": 3.22, "La–In": 3.26}, "neighbours": {"La1": "6 Ge (4 at 3.22 and 2 at 3.36 Å), 1 In at 3.44 Å and 6 La (2 at 3.82 and 4 at 4.03 Å)", "La2": "5 Ge (4 at 3.22 and 1 at 3.25 Å), 2 In at 3.43 Å and 6 La (4 at 4.01 and 2 at 4.04 Å)", "La3": "7 Ge (4 at 3.22, 1 at 3.25 and 2 at 3.36 Å) and 6 La (2 at 3.82 and 4 at 4.01 Å)", "La4": "4 In at 3.26 Å, 3 Ge (1 at 3.28 and 2 at 3.55 Å) and 6 La (4 at 4.03 and 2 at 4.04 Å)", "In": "2 Ge at 2.77 Å (100° apart) and 7 La (4 at 3.26, 2 at 3.43 and 1 at 3.44 Å)", "Ge1 and Ge3": "2 Ge at 2.71 Å (103° apart) and 7 La at 3.22 to 3.36 Å", "Ge2": "2 In at 2.77 Å (100° apart) and 7 La (4 at 3.22, 1 at 3.25 and 2 at 3.55 Å)"}, "lowest_mixture_of_other_formulas": [{"formula": "La4Ge3", "space_group": "I-43d", "share_of_atoms": 0.625, "formation_energy_eV_per_atom": -0.974, "structure_is_by_analogy": true}, {"formula": "La2InGe2", "space_group": "P4/mbm", "share_of_atoms": 0.268, "formation_energy_eV_per_atom": -0.868, "structure_is_from": "the Materials Project"}, {"formula": "LaIn2", "space_group": "Imma", "share_of_atoms": 0.107, "formation_energy_eV_per_atom": -0.67, "structure_is_from": "the Materials Project"}], "energy_above_that_mixture_meV_per_atom": 52}, "structure": {"cell": {"a": 4.233, "b": 4.622, "c": 11.661}, "sites": [["La", "1a", 0, 0, 0], ["La", "1b", 0, 0.5, 0.4874], ["La", "1c", 0.5, 0, 0.273], ["La", "1d", 0.5, 0.5, 0.7824], ["In", "1a", 0, 0, 0.7047], ["Ge", "1b", 0, 0.5, 0.2086], ["Ge", "1c", 0.5, 0, 0.5514], ["Ge", "1d", 0.5, 0.5, 0.0634]], "relaxed_in": "r²SCAN", "before_relaxation": {"source": "a guess, made by putting other elements into a known structure and scaling its cell", "space_group": "Pmm2", "cell": {"a": 4.197, "b": 4.653, "c": 11.635}, "sites": [["La", "1a", 0, 0, 0], ["La", "1b", 0, 0.5, 0.4946], ["La", "1c", 0.5, 0, 0.2759], ["La", "1d", 0.5, 0.5, 0.7806], ["In", "1a", 0, 0, 0.7044], ["Ge", "1b", 0, 0.5, 0.2142], ["Ge", "1c", 0.5, 0, 0.5633], ["Ge", "1d", 0.5, 0.5, 0.0638]]}}, "notes_on_the_results": {"notes": ["Another order lies about as low in the rougher runs, and the net moment is small, so the kind of order isn't decided."]}, "run_times": {"relaxation_and_ground_state": ["The learned potential PET-MAD, first guess at the structure, which DFT may not use (8 atoms): 17 s on 4 vCPUs (AMD EPYC).", "r²SCAN single point, 14 runs (8 atoms): from 19 s (210 k-points, light settings) to 62 s (210 k-points, spin-polarised, light settings) on 4 vCPUs (AMD EPYC), summing to 11 min.", "r²SCAN single point, 24 runs (spin-polarised): from 19 s (16 atoms, 100 k-points, light settings) to 76 s (16 atoms, 120 k-points, light settings) on 16 vCPUs, summing to 18 min.", "r²SCAN relaxation (8 atoms, 160 k-points, spin-polarised, 6 steps): 34 s on 16 vCPUs (AMD EPYC).", "r²SCAN single point with band energies (8 atoms, 432 k-points, bands at 186 k-points, spin-polarised): 48 s on 16 vCPUs (AMD EPYC).", "Together these used 5.9 vCPU-hours."]}}